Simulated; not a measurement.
{"formula": "NaLiHSiB3O8", "space_group": "P2_1/c", "property": "the elastic constants, and the bulk, shear and Young's moduli", "method": {"name": "small strains, starting from the crystal as relaxed in PBE", "program": "our DFT code", "run_in": "PBE", "as_run": ["Our DFT code strained the relaxed crystal, in PBE."], "in_general": "The cell is strained slightly along each independent direction, its atoms are relaxed, and the elastic constants are read from the stresses, in the ground state's own method and magnetic order. The moduli are Hill's means for a dense polycrystal at 0 K. They say how a perfect crystal gives at first, and nothing of when it yields or breaks. Our DFT code, VASP or ABINIT gives the forces and stresses, and our own scripts fit the constants to them. Outside our DFT code they also relax the atoms, and they correct VASP's stress for its cutoff."}, "notes": ["Our DFT code strained the relaxed crystal, in PBE."], "values": {"bulk_modulus_in_GPa": 53, "shear_modulus_in_GPa": 35, "Young's_modulus_in_GPa": 86}, "structure": {"cell": {"a": 6.843, "b": 13.998, "c": 7.806, "beta": 124.45}, "sites": [["Na", "4e", 0.0224, 0.008, 0.2434], ["Li", "4e", 0.4611, 0.2012, 0.1205], ["H", "4e", 0.3082, 0.6135, 0.0636], ["Si", "4e", 0.0418, 0.7472, 0.7117], ["B", "4e", 0.2349, 0.1529, 0.6809], ["B", "4e", 0.3172, 0.6512, 0.5866], ["B", "4e", 0.4639, 0.0064, 0.7183], ["O", "4e", 0.0332, 0.1544, 0.7058], ["O", "4e", 0.1254, 0.6592, 0.3641], ["O", "4e", 0.1869, 0.2219, 0.5169], ["O", "4e", 0.2496, 0.0529, 0.6181], ["O", "4e", 0.2712, 0.7144, 0.7125], ["O", "4e", 0.3189, 0.5475, 0.6448], ["O", "4e", 0.4553, 0.1761, 0.8761], ["O", "4e", 0.4652, 0.5909, 0.177]], "relaxed_in": "PBE", "starting_structure": "a measured one from the Crystallography Open Database"}, "notes_on_the_results": {"notes": ["Elastic constants in GPa (atoms relaxed under strains of about 1%, x along a and y in the plane of a and b): C₁₁ = 117, C₁₂ = 24.7, C₁₃ = 10.4, C₂₂ = 99.3, C₂₃ = 36.6, C₃₃ = 120, C₄₄ = 30.0, C₅₅ = 41.2, C₆₆ = 27.0, C₁₅ = 3.7, C₂₅ = 2.6, C₃₅ = 12.8, C₄₆ = 10.3.", "A polycrystal, by Hill's mean: bulk modulus 52.7 GPa, shear modulus 34.8 GPa, Young's modulus 85.6 GPa, Poisson's ratio 0.23."]}, "run_times": {"this_calculation": ["Our DFT code, PBE relaxation in a fixed cell for the elastic constants, 9 runs (60 atoms, 40 k-points): from 33 s (5 steps) to 2.5 min (8 steps) on 16 vCPUs, summing to 9.7 min."]}}